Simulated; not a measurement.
{"formula": "Y2GeSi", "space_group": "Amm2", "property": "optical response and colour of a metal", "method": {"name": "r²SCAN", "program": "dft", "known_error": "In our tests on 21 metals, its reflectance near 633 nm missed the measured one by 4 percentage points in the median, but by 19 to 28 in copper, TiN and AuAl₂, and in an earlier test by 38 in VN."}, "notes": ["The spectrum is that of independent particles, without local fields or spin–orbit coupling. The free electrons' damping isn't calculated, but taken as 0.1 eV. The transitions between bands are smeared by 0.1 eV, and their lifetimes, which would smooth peaks and dips, are left out.", "A reflectance is a flat surface's at normal incidence, and the colour is that of its mirror reflection in daylight. They and ε are means over polarisations. The film is free-standing and has that mean ε, and the sunlight is AM1.5G. The sphere is far smaller than the wavelength, and a value for a range is a mean over photon energy. The dip is the lowest clear local minimum from 390 to 750 nm, and its place is only rough.", "The lowest plasmon is taken as the first energy at which ε₁ rises through zero with an ε₂ under 2, or under 5 if that zero is sharp. The strongest peak of energy loss can lie far higher. Over 8 eV ε₁ often grazes zero, so the plasmon can be many eV wide, and another zero could have counted. Its energy hasn't been tested against measurement."], "structure": {"cell": {"a": 3.894, "b": 4.289, "c": 10.638}, "sites": [["Y", "2a", 0, 0, 0], ["Y", "2b", 0.5, 0, 0.2794], ["Ge", "2a", 0, 0, 0.7186], ["Si", "2b", 0.5, 0, 0.5584]], "relaxed_in": "r²SCAN", "starting_structure": "a calculated one from the Open Quantum Materials Database"}, "values": {"unscreened_plasma_energy_of_free_electrons_eV": 3.78, "least_unscreened_plasma_energy_over_polarisations_eV": 1.94, "polarisation_of_plasmon_and_onset": "along a", "lowest_plasmon_eV": 15.03, "interband_onset_eV": null, "reflectance_percent": {"450 nm": 46, "550 nm": 40, "633 nm": 41, "650 nm": 41}, "permittivity_at_633_nm": {"ε1": 6.5, "ε2": 13}, "dip_in_reflectance": {"wavelength_nm": 560, "reflectance_percent": 40}, "interband_ε2": {"0.5 eV": 9.1, "0.75 eV": 21, "1 eV": 20, "1.25 eV": 15, "1.5 eV": 13, "2 eV": 12, "3 eV": 16, "5 eV": 8.9}, "colour_CIELAB": {"L*": 70, "a*": 2, "b*": -5, "C*": 6}, "sunlight_absorbed_by_an_opaque_piece_percent": 52, "daylight_through_a_10_nm_film_percent": 33, "width_of_hyperbolic_range_eV": 0.47, "absorption_of_a_small_sphere_in_water_um2_per_um3": {"400 to 700 nm": 12, "700 to 1350 nm": 7.5}, "mean_interband_ε2_from_800_to_2500_nm": 17}, "ground_state": {"method": "r²SCAN", "program": "dft", "energy_above_hull_meV_per_atom": 7, "magnetic_order": "none"}, "notes_on_the_results": {"notes": ["The free electrons' plasma energy is 3.78 eV (5.6 along a, 1.9 along b and 2.9 along c). The plasmon is given for light polarised along a, where the crystal conducts best. That polarisation's ε₁ first rises through zero at 1.47 eV, but with an ε₂ of 11 that is too damped to count as a plasmon. The lowest zero that is sharp, or has little loss, is the plasmon at 15.03 eV.", "Up to 8 eV, the mean ε₂ of the transitions between bands has local peaks of 25 at 0.9 eV and 16 at 2.9 eV. For light polarised along a, the ε₂ of the transitions between bands is already over 1 at 0.3 eV, the lowest energy that is looked at, so no onset is given. A clear window, in which it stays under 1 just above the plasmon, is looked for only where the plasmon lies under 5 eV.", "At 633 nm, depending on the polarisation, it reflects 38% along a, 45% along b and 39% along c, a contrast of 7 points.", "The absorption of a small sphere of it in water has no strong, clear peak between 0.5 and 5 eV, but rises to 53 μm² per μm³ by 5 eV. The sphere's plasmon needs ε₁ near −3.5 and a small ε₂.", "From 0.47 eV to 0.94 eV the crystal is hyperbolic: ε₁ is negative for one polarisation and positive for another, and in both larger in size than ε₂. The loss matters least at 0.71 eV, where ε is −40 + 13i along a, 19 + 10i along b and 29 + 45i along c. Its lower end is set by the positive ε₁, and just beyond it ε is 9.7 + 10i along b. Its upper end is set by the negative ε₁, and just beyond it ε is −12 + 13i along a."]}, "run_times": {"this_property": ["r²SCAN single point with independent-particle optics (4 atoms, 640 k-points, 160-point k-mesh for the optics, 57 bands, k·p interpolation between the k-points): 47 s on 4 vCPUs (AMD EPYC)."]}}